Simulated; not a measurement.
{"formula": "Nb2FeIr5", "space_group": "Amm2", "property": "Bader charges", "method": {"name": "r²SCAN, with Bader's analysis of the density", "program": "our DFT code", "known_error": "In our tests on over 100 crystals, our DFT code's and VASP's mean charges of an element differed by 0.01 e in the median, and by about 0.3 e at most, in perchlorates, where our DFT code's match a calculation with all the electrons."}, "notes": ["Sites are numbered by element in the order of the structure's list, and are given only where an element's atoms differ by 0.05 e or more.", "A Bader charge is not an oxidation state: in a salt it's usually smaller, and in an alloy it also counts how the atoms share the space.", "Our own script averages the atoms' charges, and gives any maximum of the density on a bond between two like atoms of a non-metal or metalloid to those atoms.", "Electrons between the atoms, as in an electride, count as an atom's unless the density has a maximum there.", "The values leave out spin–orbit coupling.", "The remaining notes are on the crystal's structure and ground state.", "r²SCAN puts the magnetic metals Cr, Fe and Co too low in energy beside many of their compounds, so one that has been made can seem unstable, most of all where that element is among its competing phases.", "r²SCAN can give a metal moments that are too large, or that the real one lacks, and can choose the wrong order."], "structure": {"cell": {"a": 4.446, "b": 5.534, "c": 9.526}, "sites": [["Nb", "2a", 0, 0, 0], ["Nb", "2b", 0.5, 0, 0.3284], ["Fe", "2a", 0, 0, 0.503], ["Ir", "2b", 0.5, 0, 0.8268], ["Ir", "4d", 0, 0.2443, 0.7492], ["Ir", "4e", 0.5, 0.2427, 0.5779]], "relaxed_in": "r²SCAN", "starting_structure": "a calculated one from the Open Quantum Materials Database"}, "values": {"mean_charges_e": {"Nb": 1.56, "Fe": 0.45, "Ir": -0.71}, "charges_of_unlike_sites_e": {"Ir1": -0.54, "Ir2": -0.74, "Ir3": -0.78}, "mean_basin_volumes_Å3": {"Nb": 11.5, "Fe": 10.6, "Ir": 16.7}}, "ground_state": {"method": "r²SCAN", "program": "our DFT code", "energy_above_hull_meV_per_atom": 38, "magnetic_order": "antiferromagnetic"}, "run_times": {"this_property": ["Our DFT code, r²SCAN single point with Bader charges (16 atoms, 378 k-points, spin-polarised): 2.2 min on 16 vCPUs (AMD EPYC)."]}}